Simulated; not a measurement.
{"formula": "KCuTeSe3", "space_group": "P2_1/m", "property": "relaxed structure and formation energy", "method": {"name": "r²SCAN+rVV10", "program": "dft"}, "notes": ["A learned potential took the relaxation's first steps, and DFT finished it. No distortion of lower symmetry was looked for, except any that an order of spins or orbitals brings, so the crystal may be unstable against one.", "The values with spin–orbit coupling rest on a further run, with no atom moved. All the others leave it out.", "The hull is built from a list of measured and predicted phases of these elements, in the same method. Most of those were relaxed by a learned potential and then loosely by DFT, which in a few left the potential's cell as it was.", "In our tests the cohesive energies of 22 transition metals missed by 0.4 eV per atom on average, and a compound carries its elements' errors in proportion.", "A label such as Se1 counts that element's sites, in the structure's order.", "The formation energy is relative to bcc K, fcc Cu, trigonal Te and trigonal Se.", "Our list of phases has no other structure of this formula, so none was compared.", "r²SCAN+rVV10 puts Cu's and Ag's filled d levels too high, so such a compound's gap is typically 0.6 to 1.1 eV too narrow, and can close."], "caution": "Some of these results are doubtful; see the notes after them.", "values": {"formation_energy_eV_per_atom": -0.448, "energy_above_hull_meV_per_atom": 46, "cohesive_energy_eV_per_atom": 3.06, "band_gap_eV": 0.0, "states_at_fermi_level_per_eV_per_atom": 0.15, "unenhanced_sommerfeld_coefficient_mJ_per_K2_per_mol_of_atoms": 0.35, "density_g_per_cm3": 4.87, "volume_Å3_per_atom": 26.57, "magnetic_order": "none", "formation_energy_with_spin_orbit_eV_per_atom": -0.443, "band_gap_with_spin_orbit_eV": 0.0, "states_at_fermi_level_with_spin_orbit_per_eV_per_atom": 0.15, "dimensions_of_bonding": 3, "is_polar": false, "nearest_neighbours_Å": {"Cu–Se": 2.43, "Te–Se": 2.7, "K–Se": 3.28}, "neighbours": {"K": "7 Se at 3.28 to 3.39 Å", "Cu": "4 Se (1 at 2.43, 2 at 2.49 and 1 at 2.53 Å) and 2 Cu at 2.56 Å [CuSe₄ tetrahedron, angles 103 to 117°]", "Te": "6 Se (1 at 2.70, 4 at 2.81 and 1 at 2.96 Å) [TeSe₆ octahedron]", "Se1": "1 Cu at 2.53 Å, 2 Te at 2.81 Å and 3 K (1 at 3.38 and 2 at 3.39 Å)", "Se2": "3 Te (2 at 2.81 and 1 at 2.96 Å) and 2 K at 3.34 Å", "Se3": "3 Cu (1 at 2.43 and 2 at 2.49 Å), 1 Te at 2.70 Å and 2 K at 3.28 Å"}, "shortest_distances_of_other_pairs_Å": {"K–Cu": 3.53}, "lowest_mixture_of_other_formulas": [{"formula": "K2TeSe4", "space_group": "C2/m", "share_of_atoms": 0.438, "formation_energy_eV_per_atom": -0.738, "structure_is_by_analogy": true}, {"formula": "CuSe2", "space_group": "Pnnm", "share_of_atoms": 0.25, "formation_energy_eV_per_atom": -0.147, "structure_is_from": "the Materials Project"}, {"formula": "KCu2Se2", "space_group": "I4/mmm", "share_of_atoms": 0.208, "formation_energy_eV_per_atom": -0.643, "structure_is_from": "the Materials Project"}, {"formula": "Te", "share_of_atoms": 0.104}], "energy_above_that_mixture_meV_per_atom": 46}, "structure": {"cell": {"a": 9.023, "b": 4.042, "c": 9.156, "beta": 107.26}, "sites": [["K", "2e", 0.1973, 0.25, 0.2473], ["Cu", "2e", 0.069, 0.25, 0.5759], ["Te", "2e", 0.6721, 0.25, 0.1588], ["Se", "2e", 0.1183, 0.25, 0.8626], ["Se", "2e", 0.5372, 0.25, 0.822], ["Se", "2e", 0.7879, 0.25, 0.4672]], "relaxed_in": "r²SCAN+rVV10", "before_relaxation": {"source": "a calculated one from the Alexandria database", "space_group": "P2_1/m", "cell": {"a": 9.269, "b": 4.122, "c": 9.374, "beta": 108.27}, "sites": [["K", "2e", 0.1984, 0.25, 0.2464], ["Cu", "2e", 0.072, 0.25, 0.5727], ["Te", "2e", 0.6716, 0.25, 0.1553], ["Se", "2e", 0.1254, 0.25, 0.8605], ["Se", "2e", 0.5363, 0.25, 0.8304], ["Se", "2e", 0.7917, 0.25, 0.4669]]}}, "notes_on_the_results": {"notes": ["The states at the Fermi level are averaged over about 0.1 eV. Its bands overlap so little that this average may be what gives it most of them, so they and the Sommerfeld coefficient are only rough.", "Through its 4 Se, Cu shares edges with 2 Cu and 2 Te, and corners with 2 Cu (Cu–Se–Cu 108°) and 1 Te. Through its 6 Se, Te shares edges with 2 Cu and 4 Te, and a corner with 1 Cu. That count leaves out K.", "No lower state came from starting with parallel spins.", "It has no gap, as the valence and conduction bands overlap, by at least 0.07 eV.", "With spin–orbit coupling it has no gap, as the valence and conduction bands overlap by at least 0.05 eV. Without it there is none, as they overlap by at least 0.07 eV. The two overlaps come from different k-points, so a change in them needn't all be the coupling's."], "on_the_method": {"known_error": "On compounds with a large volume per atom in our tests, it missed measured formation enthalpies by 0.06 eV per atom and volumes by 1.7% on average. Its competing phases and elements may have used any of our builds. Put on one zero, their energies agreed within 0.13 meV per atom in nine of ten, but about one magnetic run in fifty ended in another state."}}, "run_times": {"relaxation_and_ground_state": ["The learned potential PET-MAD, first guess at the structure, which DFT may not use (12 atoms): 20 s on 4 vCPUs (Intel Xeon).", "r²SCAN+rVV10 single point (12 atoms, 32 k-points, spin-polarised): 39 s on 4 vCPUs (Intel Xeon).", "r²SCAN+rVV10 single point, 4 runs (12 atoms): from 10 s (100 k-points, light settings) to 38 s (300 k-points) on 16 vCPUs (Intel Xeon), summing to 75 s.", "r²SCAN+rVV10 relaxation (12 atoms, 120 k-points, 7 steps): 31 s on 16 vCPUs (Intel Xeon).", "r²SCAN+rVV10 single point with band energies, 3 runs (12 atoms, 144 k-points): from 10 s (bands at 8 k-points) to 27 s (bands at 216 k-points) on 16 vCPUs (Intel Xeon), summing to 51 s.", "r²SCAN+rVV10 single point with density of states (12 atoms, 70 k-points, 560-point k-mesh for the density of states): 22 s on 16 vCPUs (Intel Xeon).", "r²SCAN+rVV10+SOC single point with density of states (12 atoms, 70 k-points, 560-point k-mesh for the density of states): 57 s on 16 vCPUs (Intel Xeon).", "r²SCAN+rVV10+SOC single point with band energies (12 atoms, 70 k-points, bands at 14 k-points): 25 s on 16 vCPUs (Intel Xeon).", "Together these used 74 vCPU-minutes."]}}